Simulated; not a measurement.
{"formula": "KMn4(PO4)3", "space_group": "Pnma", "property": "orbital make-up of the electronic states", "method": {"name": "r²SCAN+U (U = 1.7 eV on Mn), with Löwdin's projections of the states", "program": "our DFT code", "known_error": "In our tests on eleven compounds of Cr to Ni, VASP's U, which acts on other orbitals than our DFT code's, gave the d states 1 to 9 points more of the valence edge, in one made the lowest empty state another band's, and moved the d states' centre up by up to 0.4 eV and the anion's p down by up to 0.6 in the five where those were compared, while another choice of orbitals often changes a share by 10 to 60% of itself."}, "notes": ["Our DFT code projects the states on free atoms' orbitals, made orthogonal by Löwdin's method, and our own script averages over energy, so counts and shares are approximate.", "A shell's centre is the mean energy of the middle 80% of its filled states, over all its element's atoms, and its marks are the means around their 10% and 90% points. Its count includes its share of the bonds, so a formally empty shell has one too.", "What a shell has below the lowest energy that is counted, as in the 2s bands of N, O and F, is left out, so its count can be short.", "Energies are from the valence-band top, and states are counted down to −12 eV, or −17 for K 3p. A shell may have gaps between its marks, so its centre is a mean and needn't be a level. Weight in a distant band can pull a mark far out, and the centre too.", "The U lowers the filled states of the shell that it acts on and raises the empty ones, so these figures depend on its size.", "The shares of the highest filled and the lowest empty state are means over any states that are degenerate with them. Those within 0.3 eV can differ, since a flatter band nearby can outweigh that state.", "The remaining notes are on the crystal's structure and ground state.", "In our tests on oxides of divalent Mn or Ni, the gap in r²SCAN with a U was mostly too narrow, by up to 1.8 eV.", "r²SCAN+U can choose the wrong magnetic order, or give one to a crystal that really has none."], "caution": "Some of these results are doubtful; see the notes after them.", "structure": {"cell": {"a": 10.022, "b": 6.557, "c": 16.155}, "sites": [["K", "4c", 0.2414, 0.25, 0.2142], ["Mn", "4c", 0.0737, 0.25, 0.6262], ["Mn", "4c", 0.4646, 0.25, 0.6325], ["Mn", "8d", 0.245, 0.5007, 0.4484], ["P", "4c", 0.0249, 0.25, 0.06], ["P", "4c", 0.2964, 0.25, 0.7777], ["P", "4c", 0.4499, 0.25, 0.0528], ["O", "4c", 0.1045, 0.25, 0.4473], ["O", "4c", 0.1145, 0.25, 0.9795], ["O", "4c", 0.256, 0.25, 0.6854], ["O", "4c", 0.3769, 0.25, 0.4717], ["O", "4c", 0.4023, 0.25, 0.9597], ["O", "4c", 0.4516, 0.25, 0.7708], ["O", "8d", 0.0531, 0.0593, 0.1102], ["O", "8d", 0.1079, 0.5579, 0.5918], ["O", "8d", 0.2446, 0.0593, 0.8223]], "relaxed_in": "r²SCAN+U (U = 1.7 eV on Mn)", "starting_structure": "a calculated one from the Materials Project"}, "values": {"filled_shells": {"K 3p": {"electrons_per_atom": 6.0, "centre_eV": -12.37, "lower_mark_eV": -12.4, "upper_mark_eV": -12.3}, "Mn 3d": {"electrons_per_atom": 5.2, "centre_eV": -2.6, "lower_mark_eV": -5.3, "upper_mark_eV": -0.9}, "P 3p": {"electrons_per_atom": 1.0, "centre_eV": -6.48, "lower_mark_eV": -7.4, "upper_mark_eV": -3.6}, "O 2p": {"electrons_per_atom": 5.1, "centre_eV": -4.31, "lower_mark_eV": -7.5, "upper_mark_eV": -1.7}}, "shares_within_0.3_eV_of_the_valence_band_top_percent": {"Mn 3d": 58, "O 2p": 37, "the rest": 5}, "shares_within_0.3_eV_of_the_conduction_band_bottom_percent": {"Mn 3d": 6, "O 2p": 3, "the rest": 91}, "shares_of_the_highest_filled_state_percent": {"Mn 3d": 56, "O 2p": 39, "the rest": 4}, "shares_of_the_lowest_empty_state_percent": {"Mn 3d": 4, "O 2p": 1, "the rest": 94}}, "ground_state": {"method": "r²SCAN+U", "program": "our DFT code", "energy_above_hull_meV_per_atom": 0, "magnetic_order": "antiferromagnetic"}, "notes_on_the_results": {"notes": ["The highest energy at which K 3p holds most of the states is −12.33 eV, and the next band begins 2.45 eV above that.", "The rest of the states lies in shells that aren't named, such as most elements' outer s, or in no orbital, as between the atoms. At the conduction-band bottom it is so large that the named shells are a poor description. Most metals' empty p shells aren't projected on, so their neighbours' counts and shares take in part of that weight."]}, "run_times": {"this_property": ["Our DFT code, r²SCAN+U single point with density of states (80 atoms, 36 k-points, 216-point k-mesh for the density of states, spin-polarised): 47 min on 16 vCPUs (Intel Xeon)."]}}